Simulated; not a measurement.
{"formula": "AuSb2As", "space_group": "Cm", "property": "orbital make-up of the electronic states", "method": {"name": "r²SCAN, with Löwdin's projections of the states", "program": "our DFT code", "known_error": "In our tests on 61 crystals, our DFT code and VASP agreed within 0.05 eV on a centre and 1 point on a share nine times in ten, but another choice of orbitals often changes a share by 10 to 60% of itself, and typically moves a centre by 0.1 eV, or by 0.3 for an early metal's d and 0.7 for a metal's p."}, "notes": ["Our DFT code projects the states on free atoms' orbitals, made orthogonal by Löwdin's method, and our own script averages over energy, so counts and shares are approximate.", "A shell's centre is the mean energy of the middle 80% of its filled states, over all its element's atoms, and its marks are the means around their 10% and 90% points. Its count includes its share of the bonds, so a formally empty shell has one too.", "Energies are from the Fermi level, and states are counted down to −12 eV, or −17 for Sb 5s, Sb 5p, As 4s and As 4p. A shell may have gaps between its marks, so its centre is a mean and needn't be a level. Weight in a distant band can pull a mark far out, and the centre too.", "Densities of states are of both spins, and are converged to about 5%, except beside narrow peaks and in dips. Those at the Fermi level are averaged over about 0.1 eV, so beside a steep edge they take in its tail.", "The rest of the states lies in shells that aren't named, such as most elements' outer s, or in no orbital, as between the atoms. Most metals' empty p shells aren't projected on, so their neighbours' counts and shares take in part of that weight.", "These states are calculated without spin–orbit coupling, which would split Au 5d and Sb 5p."], "structure": {"cell": {"a": 12.119, "b": 3.927, "c": 4.297, "beta": 109.66}, "sites": [["Au", "2a", 0, 0, 0], ["Sb", "2a", 0.2419, 0, 0.1929], ["Sb", "2a", 0.5073, 0, 0.5084], ["As", "2a", 0.769, 0, 0.8017]], "relaxed_in": "r²SCAN", "starting_structure": "a calculated one from the Alexandria database"}, "values": {"filled_shells": {"Au 5d": {"electrons_per_atom": 9.6, "centre_eV": -4.91, "lower_mark_eV": -5.9, "upper_mark_eV": -3.4}, "Sb 5s": {"electrons_per_atom": 1.8, "centre_eV": -9.17, "lower_mark_eV": -12.1, "upper_mark_eV": -3.2}, "Sb 5p": {"electrons_per_atom": 3.1, "centre_eV": -3.44, "lower_mark_eV": -7.9, "upper_mark_eV": -0.7}, "As 4s": {"electrons_per_atom": 1.8, "centre_eV": -11.03, "lower_mark_eV": -13.2, "upper_mark_eV": -4.9}, "As 4p": {"electrons_per_atom": 3.5, "centre_eV": -3.57, "lower_mark_eV": -8.1, "upper_mark_eV": -1.1}}, "states_at_the_fermi_level_per_eV_per_atom": 0.34, "mean_states_per_eV_per_atom_in_ranges_from_the_fermi_level": {"−1.5 to 0 eV": 0.42, "−0.3 to 0 eV": 0.35, "0 to 0.3 eV": 0.35, "0 to 1.5 eV": 0.43}, "shares_at_the_fermi_level_percent": {"Sb 5p": 60, "As 4p": 15, "Au 5d": 9, "Sb 5s": 6, "As 4s": 2, "the rest": 9}, "states_at_the_fermi_level_per_eV_per_atom_of_its_element": {"Au 5d": 0.12, "Sb 5s": 0.039, "Sb 5p": 0.41, "As 4s": 0.029, "As 4p": 0.21}}, "ground_state": {"method": "r²SCAN", "program": "our DFT code", "energy_above_hull_meV_per_atom": 49, "magnetic_order": "none"}, "notes_on_the_results": {"notes": ["Within 1.5 eV of the Fermi level the density of states, per eV and atom and averaged over about 0.1 eV, is highest (0.55) at +1.35 eV. Within 1.5 eV of the Fermi level it is lowest (0.34) at +0.05 eV.", "The remaining notes are on the crystal's structure and ground state.", "Another structure of this formula, one from Alexandria in space group Pmm2, lies 8 meV per atom below the crystal."]}, "run_times": {"this_property": ["Our DFT code, r²SCAN single point with density of states (4 atoms, 900 k-points, 5,184-point k-mesh for the density of states): 49 s on 16 vCPUs (AMD EPYC)."]}}